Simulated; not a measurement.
{"material": "amorphous SiO₂/largely crystalline HfO₂ with an oxide layer of Th, at 3.6×10¹⁴ cations/cm²", "family": "thinner and thicker dipole layers between amorphous silica and largely crystalline hafnia", "design": {"dopant": "Th", "codopant": null, "share": 50, "cations": 4}, "added_cations_1e14_per_cm2": {"Th": 3.63}, "method": "Learned potentials made this structure. NEP89 quenched the two films, and PET-MAD relaxed them, and then, with every mass set to 25 u, melted the middle of the stack at 5000 K, held it at 3200 K for 4.5 ps, cooled it to 1400 K in 9 ps and then to 100 K, and relaxed it. r²SCAN at 500 eV (PAW, Γ point, dipole correction) then relaxed it for up to 12 steps, towards 0.12 eV/Å. Atoms tagged 0 stayed where the potentials put them, and those tagged 2 moved as one body. The undoped stacks' and crystalline oxides' values were calculated beforehand in the DFT code, with the same PAW files. A threshold shift is the vacuum step of a blank, which is the same stack with a layer of HfO₂, less this stack's. The blank's layer has as many cations as this one. What HSE06 adds to the blank is taken from a blank with eight. No cell was tested for whether bonds still join the silica to the hafnia.", "check_against_measurements": "At this dose the method failed its check. With La, Al and Y, mean shifts from the blank were 0.165 V off, where predicting no shift gives 0.166, though the three came out in the measured order. From the stack with no layer, which wasn't the check's zero, they were 0.05 V off. The measured values were interpolated or scaled from other doses, and the other elements and quantities are unchecked at this one. No measured shift was compared for Th.", "limits": "There is no silicon channel, gate metal or fixed charge, and the layer was put at the interface by hand. The potentials have no explicit long-range electrostatics. PET-MAD's energies favour large dipoles more than r²SCAN's do, so it probably exaggerates differences between layers. The slab's free faces can set its gap. The melt's height is fixed by an assumed volume for each oxide, which the added thickness mostly repeats.", "note": "This is one small glass. Its step scatters from glass to glass by 0.6 to 1.2 V, depending on the layer, so only the mean of many is a prediction. A state's shares are as the DFT code divides it among the atoms, and another division would give other shares.", "zero_of_the_shifts": "The blank only adds HfO₂ to HfO₂, which should shift nothing, yet its vacuum step lies 0.21 ± 0.05 V from that of the stack with no layer, for an unknown cause. So the zero of these shifts is unsure by about that much, and those from the blank were mostly more negative than the measured ones.", "threshold_shift_of_all_cells_V": {"mean": -0.391, "standard_error": 0.071, "cells": 128, "mean_from_the_stack_with_no_layer": -0.178}, "r2SCAN": {"vacuum_step_hafnia_less_silica_eV": -2.414, "slab_gap_eV": 3.671, "highest_filled_state_shares": {"Si": 0.03, "O": 0.94, "Hf": 0.0, "Th": 0.03}, "lowest_empty_state_shares": {"Si": 0.01, "O": 0.47, "Hf": 0.42, "Th": 0.1}, "threshold_shift_V": 0.455, "largest_force_left_eV_per_angstrom": 0.104, "dopants": {"Th": {"effective_coordination_number": 5.26, "oxygen_bond_angstrom": 2.313, "share_of_its_oxygens_on_Si": 0.48, "share_of_its_oxygens_on_Hf": 0.62}}, "Si_O_Si_bridges": 41, "oxygens_on_one_Si": 14, "O_O_bonds": 0}, "structure_from_the_learned_potentials": {"cell_angstrom": [10.5, 10.5, 28.0], "elements": "Si Si Si O Si O Si O O O O Si Si Si Si O O Si O Si Si O O Si O Si O O Si O O Si O Si O Si Si O Si Si Si O O O O O O O O Si O O O O Si O O O O O O O O O O O O O O O O O O Hf Hf O O O O O O O O O Hf O O O O O O O O Hf O O O Hf O Hf O O Hf O Hf Hf Hf O O O Hf O O Hf Hf O O Hf O O Hf Hf O O O Hf Hf O O Hf Hf O Hf O O O O Hf Hf O O Hf O O Th O O O O O Th O O Th Th O", "tags": "101111000111011101011101101001101000010001110000010101001001000001010111211112112111222122212111221211221122222222112222112121111211212112121221111111111111", "positions_angstrom": [[1.826, 8.891, 12.63], [4.583, 10.281, 6.062], [4.528, 6.013, 10.466], [1.108, 0.827, 11.157], [9.4, 8.308, 12.123], [8.244, 3.827, 10.028], [7.96, 3.932, 8.448], [3.571, 0.845, 5.304], [2.392, 4.998, 7.566], [8.074, 2.314, 12.151], [5.722, 6.764, 9.639], [4.857, 5.415, 13.379], [2.43, 1.911, 5.821], [8.52, 0.827, 16.293], [4.302, 2.968, 10.373], [2.983, 0.435, 9.59], [4.439, 0.126, 7.665], [1.392, 2.411, 11.44], [9.932, 1.533, 7.32], [8.921, 2.549, 10.804], [7.652, 9.677, 14.051], [2.116, 7.422, 13.221], [4.771, 2.489, 8.843], [1.726, 10.17, 10.202], [4.903, 4.441, 10.475], [3.667, 1.329, 8.467], [3.163, 6.304, 9.667], [2.744, 3.464, 5.393], [8.448, 7.494, 6.619], [8.158, 9.273, 12.575], [7.671, 8.34, 15.038], [3.612, 7.319, 6.349], [0.214, 9.092, 12.607], [7.721, 10.218, 5.88], [0.664, 5.128, 5.7], [2.115, 6.365, 8.398], [6.062, 6.389, 8.088], [8.562, 0.398, 14.716], [2.249, 4.91, 5.941], [8.604, 1.15, 8.174], [9.87, 1.815, 5.717], [2.654, 2.984, 10.54], [0.655, 9.441, 9.192], [9.399, 8.028, 10.536], [9.361, 3.34, 5.379], [0.924, 1.578, 5.252], [7.606, 2.42, 7.989], [9.434, 7.773, 7.897], [8.337, 8.736, 5.578], [10.325, 8.015, 9.202], [4.711, 6.505, 7.227], [4.942, 1.902, 11.381], [7.852, 10.403, 7.493], [9.239, 6.921, 12.962], [9.651, 4.77, 6.123], [9.295, 4.494, 7.695], [0.743, 6.678, 9.175], [6.132, 10.405, 5.535], [3.072, 6.178, 5.293], [6.414, 5.665, 13.783], [4.128, 8.732, 5.763], [7.008, 7.414, 7.313], [8.808, 6.131, 5.788], [6.715, 4.896, 8.077], [2.352, 7.602, 7.359], [3.838, 5.718, 14.628], [8.712, 0.802, 5.137], [2.316, 8.952, 11.091], [2.51, 1.845, 7.448], [8.919, 1.213, 9.783], [4.555, 3.812, 13.293], [10.455, 3.048, 11.056], [8.667, 1.628, 22.789], [3.428, 6.787, 18.749], [5.493, 1.832, 16.676], [7.31, 5.166, 19.053], [9.743, 6.832, 16.895], [8.637, 3.379, 20.835], [2.029, 1.659, 18.998], [1.376, 3.434, 17.316], [0.983, 8.614, 22.863], [4.198, 8.664, 19.094], [6.534, 2.717, 15.274], [9.688, 10.387, 16.999], [4.792, 5.116, 21.319], [8.671, 8.62, 22.799], [8.634, 10.367, 20.843], [4.519, 6.329, 12.066], [5.912, 3.37, 21.023], [3.422, 1.621, 22.801], [8.64, 6.878, 20.834], [1.703, 10.063, 17.738], [0.667, 6.872, 21.034], [3.062, 3.377, 18.758], [7.23, 5.982, 16.597], [9.801, 4.94, 18.85], [3.423, 8.611, 22.789], [7.381, 6.869, 22.416], [7.092, 8.187, 18.324], [10.047, 5.124, 21.321], [4.22, 3.544, 17.024], [4.365, 0.041, 17.006], [7.376, 3.374, 22.415], [3.388, 6.85, 20.841], [8.449, 6.863, 18.659], [3.37, 0.062, 18.801], [10.047, 8.619, 21.332], [3.382, 10.373, 20.845], [3.383, 3.36, 20.836], [3.421, 5.107, 22.795], [10.048, 1.622, 21.328], [0.981, 1.622, 22.858], [0.978, 5.122, 22.853], [7.379, 10.371, 22.423], [2.407, 7.108, 15.099], [1.88, 7.188, 17.444], [0.66, 3.372, 21.037], [2.132, 10.368, 22.433], [6.232, 8.617, 22.847], [0.661, 10.369, 21.049], [8.493, 3.321, 18.749], [5.887, 4.906, 17.647], [6.226, 5.12, 22.845], [2.094, 5.199, 18.972], [8.668, 5.128, 22.786], [0.766, 5.387, 17.459], [2.801, 10.341, 15.341], [4.105, 1.56, 14.99], [7.044, 0.414, 16.862], [2.131, 6.864, 22.426], [0.276, 8.676, 17.254], [4.549, 1.707, 19.091], [4.791, 1.621, 21.325], [3.845, 8.503, 15.503], [6.229, 1.627, 22.848], [9.821, 1.863, 19.189], [2.572, 10.081, 13.439], [4.799, 8.615, 21.323], [0.578, 1.48, 17.559], [5.907, 10.371, 21.039], [9.13, 2.299, 16.773], [2.131, 3.368, 22.424], [5.913, 6.866, 21.025], [4.561, 5.033, 19.226], [8.314, 6.09, 14.689], [6.698, 3.004, 17.927], [9.981, 8.258, 19.097], [1.203, 8.796, 15.446], [4.726, 6.613, 17.26], [1.257, 5.38, 15.476], [2.687, 3.379, 14.807], [6.155, 10.249, 14.065], [1.543, 1.39, 15.741], [6.114, 1.965, 13.205], [5.839, 8.626, 16.627], [1.714, 2.792, 12.988]]}, "structure_after_r2SCAN": {"cell_angstrom": [10.5, 10.5, 28.0], "elements": "Si Si Si O Si O Si O O O O Si Si Si Si O O Si O Si Si O O Si O Si O O Si O O Si O Si O Si Si O Si Si Si O O O O O O O O Si O O O O Si O O O O O O O O O O O O O O O O O O Hf Hf O O O O O O O O O Hf O O O O O O O O Hf O O O Hf O Hf O O Hf O Hf Hf Hf O O O Hf O O Hf Hf O O Hf O O Hf Hf O O O Hf Hf O O Hf Hf O Hf O O O O Hf Hf O O Hf O O Th O O O O O Th O O Th Th O", "tags": "101111000111011101011101101001101000010001110000010101001001000001010111211112112111222122212111221211221122222222112222112121111211212112121221111111111111", "positions_angstrom": [[1.906, 8.848, 12.638], [4.583, 10.281, 6.062], [4.539, 6.003, 10.466], [1.144, 0.796, 11.198], [9.472, 8.292, 12.143], [8.271, 3.814, 10.029], [7.96, 3.932, 8.448], [3.571, 0.845, 5.304], [2.392, 4.998, 7.566], [8.091, 2.239, 12.124], [5.726, 6.761, 9.64], [4.979, 5.379, 13.381], [2.43, 1.911, 5.821], [8.676, 0.756, 16.334], [4.303, 2.958, 10.371], [2.989, 0.431, 9.59], [4.439, 0.126, 7.665], [1.417, 2.384, 11.467], [9.932, 1.533, 7.32], [8.949, 2.527, 10.791], [7.773, 9.64, 14.115], [2.207, 7.388, 13.257], [4.771, 2.489, 8.843], [1.75, 10.15, 10.215], [4.904, 4.43, 10.474], [3.667, 1.329, 8.467], [3.164, 6.296, 9.68], [2.744, 3.464, 5.393], [8.448, 7.494, 6.619], [8.235, 9.25, 12.623], [7.82, 8.302, 15.1], [3.612, 7.319, 6.349], [0.295, 9.055, 12.64], [7.721, 10.218, 5.88], [0.664, 5.128, 5.7], [2.115, 6.365, 8.398], [6.062, 6.389, 8.088], [8.721, 0.337, 14.758], [2.249, 4.91, 5.941], [8.604, 1.15, 8.174], [9.87, 1.815, 5.717], [2.658, 2.974, 10.557], [0.675, 9.426, 9.209], [9.431, 8.024, 10.556], [9.361, 3.34, 5.379], [0.924, 1.578, 5.252], [7.606, 2.42, 7.989], [9.434, 7.773, 7.897], [8.337, 8.736, 5.578], [10.332, 8.009, 9.201], [4.711, 6.505, 7.227], [4.95, 1.887, 11.372], [7.852, 10.403, 7.493], [9.33, 6.9, 12.976], [9.651, 4.77, 6.123], [9.295, 4.494, 7.695], [0.743, 6.667, 9.177], [6.132, 10.405, 5.535], [3.072, 6.178, 5.293], [6.526, 5.651, 13.803], [4.128, 8.732, 5.763], [7.008, 7.414, 7.313], [8.808, 6.131, 5.788], [6.715, 4.896, 8.077], [2.352, 7.602, 7.359], [3.959, 5.678, 14.632], [8.712, 0.802, 5.137], [2.365, 8.93, 11.094], [2.51, 1.845, 7.448], [8.948, 1.204, 9.773], [4.679, 3.772, 13.314], [10.474, 3.027, 11.099], [8.815, 1.539, 22.828], [3.572, 6.712, 18.783], [5.661, 1.77, 16.644], [7.453, 5.089, 19.087], [9.888, 6.761, 16.931], [8.784, 3.289, 20.874], [2.2, 1.584, 19.036], [1.528, 3.359, 17.367], [1.13, 8.525, 22.902], [4.363, 8.581, 19.122], [6.673, 2.632, 15.242], [9.838, 10.315, 17.041], [4.939, 5.027, 21.358], [8.818, 8.531, 22.838], [8.782, 10.278, 20.882], [4.594, 6.296, 12.08], [6.059, 3.28, 21.062], [3.569, 1.531, 22.84], [8.787, 6.789, 20.872], [1.83, 9.975, 17.85], [0.814, 6.783, 21.072], [3.224, 3.296, 18.789], [7.35, 5.965, 16.64], [9.942, 4.851, 18.877], [3.57, 8.522, 22.828], [7.528, 6.78, 22.454], [7.246, 8.122, 18.381], [10.195, 5.035, 21.359], [4.374, 3.463, 17.05], [4.511, -0.015, 17.025], [7.523, 3.284, 22.454], [3.535, 6.76, 20.88], [8.591, 6.792, 18.686], [3.539, -0.013, 18.834], [10.195, 8.53, 21.371], [3.529, 10.284, 20.883], [3.53, 3.271, 20.874], [3.568, 5.018, 22.834], [10.195, 1.532, 21.366], [1.128, 1.533, 22.896], [1.125, 5.033, 22.892], [7.526, 10.282, 22.462], [2.542, 7.056, 15.12], [2.025, 7.118, 17.492], [0.807, 3.282, 21.076], [2.279, 10.278, 22.471], [6.379, 8.528, 22.886], [0.808, 10.28, 21.088], [8.639, 3.239, 18.789], [6.036, 4.84, 17.683], [6.374, 5.031, 22.883], [2.253, 5.118, 19.004], [8.815, 5.039, 22.825], [0.918, 5.312, 17.504], [2.959, 10.278, 15.346], [4.224, 1.51, 14.982], [7.204, 0.356, 16.908], [2.278, 6.774, 22.465], [0.425, 8.61, 17.3], [4.704, 1.63, 19.158], [4.938, 1.532, 21.364], [3.986, 8.443, 15.524], [6.376, 1.537, 22.887], [9.974, 1.784, 19.237], [2.68, 10.017, 13.456], [4.946, 8.526, 21.361], [0.744, 1.402, 17.613], [6.054, 10.281, 21.077], [9.287, 2.225, 16.817], [2.279, 3.278, 22.463], [6.06, 6.777, 21.063], [4.718, 4.954, 19.265], [8.445, 6.08, 14.719], [6.855, 2.945, 17.915], [10.134, 8.165, 19.149], [1.352, 8.748, 15.508], [4.845, 6.532, 17.287], [1.417, 5.31, 15.527], [2.784, 3.32, 14.825], [6.266, 10.191, 14.183], [1.702, 1.312, 15.8], [6.15, 1.866, 13.17], [5.966, 8.542, 16.676], [1.773, 2.749, 13.017]]}, "run_times": ["melt and quench of 2 cells with the learned potential PET-MAD, 64 runs (156 atoms): 2,173 to 4,870 s each on 4 vCPUs (AMD EPYC, Intel Xeon).", "r²SCAN relaxation, 128 runs (156 atoms): 116 to 802 s each on 16 vCPUs (AMD EPYC, Intel Xeon).", "HSE06 single point, 4 runs (156 atoms): 356 to 681 s each on 16 vCPUs (AMD EPYC, Intel Xeon)."]}